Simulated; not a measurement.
{"formula": "Rb4Pu3HfS8", "space_group": "R-3m", "property": "Bader charges", "method": {"name": "r²SCAN+rVV10, with Bader's analysis of the density", "program": "our DFT code", "known_error": "In our tests on over 100 crystals, our DFT code's and VASP's mean charges of an element differed by 0.01 e in the median, and by about 0.3 e at most, in perchlorates, where our DFT code's match a calculation with all the electrons."}, "notes": ["A Bader charge is not an oxidation state: in a salt it's usually smaller, and in an alloy it also counts how the atoms share the space.", "Our own script averages the atoms' charges, and gives any maximum of the density on a bond between two like atoms of a non-metal or metalloid to those atoms.", "Electrons between the atoms, as in an electride, count as an atom's unless the density has a maximum there.", "The values leave out spin–orbit coupling.", "The remaining notes are on the crystal's structure and ground state.", "A partly filled 5f shell has several states in r²SCAN, and a calculation can end in one that is up to 0.1 eV per atom above the lowest, with another gap and another ranking of the magnetic orders. In our tests, r²SCAN's volumes for metals with moments on plutonium ran from 6% too small to 10% too large.", "The ground state's moments on plutonium are the spins alone, without the orbital moments that spin–orbit coupling brings. The real moments on plutonium, and their order, may be quite different, and in many such metals they vanish.", "DFT can miss strong correlation in the 5f bands of plutonium, so the real states at the Fermi level may be quite different.", "r²SCAN+rVV10 can give a metal moments that are too large, or that the real one lacks, and can choose the wrong order."], "caution": "The crystal's structure or ground state is in some doubt; see the notes after the results.", "values": {"mean_charges_e": {"Rb": 0.79, "Pu": 1.72, "Hf": 2.23, "S": -1.32}, "mean_basin_volumes_Å3": {"Rb": 27.3, "Pu": 21.2, "Hf": 13.1, "S": 31.1}}, "structure": {"cell": {"a": 8.142, "c": 22.721}, "sites": [["Rb", "3a", 0, 0, 0], ["Rb", "9e", 0.5, 0, 0], ["Pu", "9d", 0.5, 0, 0.5], ["Hf", "3b", 0, 0, 0.5], ["S", "6c", 0, 0, 0.2337], ["S", "18h", 0.154, 0.846, 0.5633]], "relaxed_in": "r²SCAN+rVV10", "starting_structure": "a calculated one from the Alexandria database"}, "ground_state": {"method": "r²SCAN+rVV10", "program": "our DFT code", "energy_above_hull_meV_per_atom": 16, "magnetic_order": "ferromagnetic", "kind_of_order_is_decided_in_this_method": false}, "notes_on_the_results": {"notes": ["The remaining notes are on the crystal's structure and ground state.", "The magnetic order is undecided, since the lowest states are too close to rank with confidence.", "Spin–orbit coupling takes the ground state's density of states at the Fermi level from 0.53 to 0.79 per eV per atom. So large a change may come from a sharp peak, and is then unreliable."]}, "run_times": {"this_property": ["Our DFT code, r²SCAN+rVV10 single point with Bader charges (16 atoms, 8×8×8 k-mesh, spin-polarised): 3.0 min on 16 vCPUs (Intel Xeon)."]}}